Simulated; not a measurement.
{"formula": "Sb2S3", "space_group": "Pnma", "property": "large polarons", "method": {"name": "r²SCAN+rVV10, by Fröhlich's model and Feynman's solution of it, from the band masses, the Born charges and the vibrations at Γ, with the response to a field in r²SCAN", "program": "our DFT code", "known_error": "In our tests on six simple semiconductors and halides, the electrons' coupling lay within 20% of the value that follows from measurements in five (listed by Devreese, arXiv:cond-mat/0004497) and was half of it in CuCl (whose measured phonon we took from memory), and holes, edges of d or f bands and compounds of Pb, Bi or Po weren't tested."}, "notes": ["Spin–orbit coupling is left out. Where the edge is made of the p, d or f levels of Sb, it can change a mass severalfold, and the other values change with the mass.", "Masses are in electron masses, at the polar phonons' energy from each band edge, and α is the Fröhlich coupling. The model leaves out short-range forces, which can trap a carrier whatever its α.", "Here k is in the reciprocal vectors of the cell that is given.", "The remaining notes are on the crystal's structure and ground state.", "The gap in r²SCAN+rVV10 is typically 20 to 30% too narrow, by our tests."], "caution": "Some of these results are doubtful; see the notes after them.", "values": {"electron_frohlich_coupling": 1.45, "electron_polaron_binding_meV": 36, "electron_polaron_mass_m_e": 0.7, "hole_frohlich_coupling": 1.41, "hole_polaron_binding_meV": 36, "hole_polaron_mass_m_e": 0.85, "mean_longitudinal_polar_phonon_meV": 25}, "structure": {"cell": {"a": 11.479, "b": 3.842, "c": 11.214}, "sites": [["Sb", "4c", 0.0289, 0.25, 0.1732], ["Sb", "4c", 0.3526, 0.25, 0.965], ["S", "4c", 0.0496, 0.25, 0.6223], ["S", "4c", 0.2046, 0.25, 0.3091], ["S", "4c", 0.376, 0.25, 0.5608]], "relaxed_in": "r²SCAN+rVV10", "starting_structure": "a measured one from the Crystallography Open Database"}, "ground_state": {"method": "r²SCAN+rVV10", "program": "our DFT code", "energy_above_hull_meV_per_atom": 0, "magnetic_order": "none"}, "notes_on_the_results": {"notes": ["ε∞ is 11.16 and ε₀ is 67.8, and 1/ε∞ − 1/ε₀, as a mean over directions, is 0.0720. The longitudinal polar modes that screen most lie between 13 and 38 meV.", "Electrons, at the zone-boundary point k = (0, 0, 0.5): the conductivity mass is 0.45, and α uses ⟨√m⟩² = 0.67, over 2 bands. Summed over the polar modes, α is 1.45, and with a mean phonon of 24 meV the length √(ħ/2mω) is 15.4 Å. The polaron is bound by 35.6 meV, and its mass is 0.70. With the band's anisotropy, the coupling is taken to add to the polaron's mass as α = 2.27 would in a round band. By direction and band, the masses run from about 0.16 to 4.2 or more, so one mass stands for them only roughly.", "Holes, at Γ: the conductivity mass is 0.66, and α uses ⟨√m⟩² = 0.66. Summed over the polar modes, α is 1.41, and with a mean phonon of 25 meV the length √(ħ/2mω) is 15.1 Å. The polaron is bound by 36.0 meV, and its mass is 0.85.", "With so narrow a calculated gap, ε∞ and a light band's mass can be far off, and the polarons' values with them.", "The remaining notes are on the crystal's structure and ground state.", "Only estimates put some other structures of this formula higher, so one may still be lower. They rest partly on a stored DFT result in ABINIT's r²SCAN, shifted by a fit to the scale of our DFT code's r²SCAN+rVV10, and partly on a structure that a learned potential relaxed, and DFT didn't."]}, "run_times": {"this_property": ["Our DFT code, r²SCAN+rVV10 finite-difference Γ-point phonons with their ground state (20 atoms, 32 k-points): 7.3 min on 16 vCPUs (Intel Xeon).", "Our DFT code, r²SCAN DFPT permittivity and Born charges with their ground state (20 atoms, 32 k-points, 160-point k-mesh for the field's response in a reduced basis): 21 min on 16 vCPUs (Intel Xeon).", "Our DFT code, r²SCAN+rVV10 single point with band energies, 4 runs (20 atoms, 20 k-points): from 8 s (bands at 17 k-points) to 19 s (bands at 56 k-points) on 16 vCPUs (AMD EPYC), summing to 55 s.", "Together these used 7.7 vCPU-hours."]}}